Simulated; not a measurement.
{"material": "amorphous Si₉₅Li₅ oxide", "family": "silicate glasses and oxynitrides", "design": {"base": "Si", "second": "Li", "second_percent": 5, "third": null, "third_percent": 0, "fourth": null, "fourth_percent": 0, "nitrogen": 0}, "nominal_atomic_percent": {"Li": 1.71, "O": 65.81, "Si": 32.48}, "method": "One cell of this glass, which learned potentials quenched from the melt and DFT then relaxed. One cell's values scatter about the glass's. Springs kept the hot anions from pairing. So fast a quench leaves more disorder than a real glass has, and the composition may really crystallise or unmix. VASP then calculated the cells in r²SCAN+rVV10 at one k-point, without spin. A cell counts as relaxed if no force is over 0.15 eV/Å. A learned potential proposes how the ions follow a strain or a field, and directions in which it slides are pinned. That can leave one cell's modulus a fifth too high. The moduli are Voigt's averages, an upper bound. Neighbours are counted within 1.32 times the cation's usual distance to its three nearest anions, and their means are over the cations. The mean bond length averages each kind of bond's median. The formation energy is from the elements' crystals and molecules, whose runs had their own cutoff and k-meshes, with no correction. The electrons' responses are plain r²SCAN's. The spectrum is of independent electrons on a finer mesh, with the empty bands raised by HSE06's shift. Tauc's line is fitted where α is 30,000 to 200,000 per cm, and no gap is given where it ends well below the cells' lowest transitions. The index is at 633 nm, from ε∞ in a finite field, with that spectrum's dispersion.", "check_against_measurements": {"summary": "Against measurements on dense films and bulk glasses of oxides and oxynitrides, this method's mean error, and its root-mean-square error in a change, were: density 1% low and 5% (45 cases); Young's modulus 18% low and 21% (29 cases); index 1% high and 3% (34 cases); dielectric constant κ 3% low and 37% (76 cases); Tauc gap 13% low and 23% (31 cases, and 1 with no value). Over amorphous materials of all sorts, they were 1% high and 2% for 50 bond lengths, and 1% high and 13% for 53 coordination numbers. No formation energy or thermal conductivity was compared.", "properties": {"density": {"bar": "met", "least_change_taken_as_resolved": "12%"}, "Young's modulus": {"bar": "missed, with an error in a change of 21% (23% among films), against a bar of 11% and 64% for predicting no change", "least_change_taken_as_resolved": "26%"}, "refractive index": {"bar": "missed, with an error in a change of 4.1% among films, against a bar of 3.5% and 19% for predicting no change", "least_change_taken_as_resolved": "7%"}, "dielectric constant κ": {"bar": "missed, with an error in a change of 37% (45% among films), against a bar of 15% and 90% for predicting no change", "least_change_taken_as_resolved": "45%"}, "Tauc gap": {"bar": "missed, with an error in a change of 23%, against a bar of 9% and 39% for predicting no change", "least_change_taken_as_resolved": "26%"}, "mean bond length": {"bar": "missed, with an error in a change of 2.7% among films, against a bar of 2% and 22% for predicting no change", "least_change_taken_as_resolved": "4%"}, "mean coordination number": {"bar": "missed, with an error in a change of 13% (15% among films), against a bar of 10% and 69% for predicting no change", "least_change_taken_as_resolved": "17%"}}}, "atoms_in_the_cell": {"Li": 2, "O": 65, "Si": 32}, "density_g_per_cm3": 2.311, "youngs_modulus_gpa": 69.149, "mean_coordination": 3.971, "mean_bond_length_angstrom": 1.64, "formation_energy_ev_per_atom": -2.934, "static_dielectric_constant": 4.168, "refractive_index": 1.489, "tauc_gap_ev": 7.495, "bulk_modulus_gpa": 38.776, "shear_modulus_gpa": 28.746, "electronic_dielectric_constant": 2.191, "hse06_gap_between_levels_at_gamma_ev": 4.952, "failures": [], "structure_from_the_learned_potential": {"cubic_cell_side_angstrom": 11.214, "positions_angstrom": {"Li": [[7.053, 7.013, 2.732], [4.094, 9.981, 7.356]], "O": [[4.493, 2.034, 9.182], [2.535, 3.871, 4.397], [3.478, 8.478, 9.91], [10.794, 5.809, 1.084], [10.732, 9.923, 11.104], [0.443, 1.037, 0.871], [4.523, 2.197, 2.387], [8.261, 6.748, 1.397], [6.522, 1.27, 5.966], [7.854, 1.135, 8.298], [1.209, 9.853, 9.17], [5.955, 8.82, 10.862], [5.618, 11.096, 7.99], [6.884, 8.036, 6.227], [2.227, 6.014, 0.598], [3.314, 4.057, 6.944], [4.719, 6.405, 10.811], [6.577, 3.772, 2.019], [5.679, 7.652, 8.593], [7.355, 10.072, 1.456], [2.947, 4.238, 9.472], [1.524, 0.224, 4.021], [0.79, 4.346, 7.808], [5.025, 6.288, 6.556], [10.188, 0.13, 9.005], [4.379, 10.704, 1.863], [4.078, 0.415, 4.332], [8.062, 10.464, 10.187], [2.119, 10.209, 0.314], [4.671, 3.367, 0.104], [2.321, 2.121, 10.737], [0.432, 9.924, 2.265], [8.858, 4.419, 0.14], [0.762, 8.487, 7.129], [9.494, 8.454, 6.108], [7.835, 10.363, 6.636], [6.378, 0.33, 3.277], [3.523, 10.893, 9.281], [2.891, 9.251, 3.3], [2.797, 6.33, 5.098], [10.984, 3.052, 10.405], [4.973, 3.159, 5.172], [8.762, 1.819, 10.597], [8.797, 3.825, 8.902], [5.665, 8.922, 3.14], [6.867, 5.671, 3.918], [2.628, 6.287, 7.808], [9.014, 4.535, 2.695], [2.68, 1.853, 5.942], [7.94, 9.467, 4.141], [10.499, 6.445, 7.529], [0.434, 5.248, 5.385], [5.772, 0.189, 10.697], [1.16, 3.653, 1.315], [2.448, 10.583, 6.286], [1.344, 5.727, 2.986], [6.966, 3.594, 6.933], [9.493, 4.349, 6.556], [4.279, 5.065, 1.933], [7.51, 3.111, 4.361], [3.985, 7.786, 1.565], [10.045, 8.724, 8.753], [0.969, 8.978, 4.754], [7.529, 5.931, 7.709], [3.29, 8.366, 6.455]], "Si": [[0.888, 2.48, 0.224], [1.425, 9.888, 3.505], [2.577, 9.816, 10.026], [8.037, 9.049, 5.728], [6.335, 6.926, 7.272], [4.831, 0.702, 2.911], [9.358, 3.327, 10.337], [10.447, 8.025, 7.346], [6.985, 0.376, 7.188], [4.216, 9.14, 2.401], [2.677, 0.501, 5.118], [1.747, 5.283, 4.447], [6.518, 2.844, 5.574], [1.034, 5.282, 1.461], [3.606, 2.955, 10.2], [5.039, 3.615, 1.664], [3.486, 6.732, 6.493], [8.724, 0.599, 9.554], [3.432, 3.24, 5.579], [8.192, 4.435, 7.543], [3.793, 6.277, 0.95], [4.981, 7.811, 10.046], [0.615, 10.64, 0.831], [7.498, 4.377, 3.292], [4.917, 0.494, 9.359], [2.353, 4.704, 8.062], [6.795, 10.17, 11.148], [9.183, 5.487, 1.35], [6.895, 10.023, 3.018], [1.832, 9.065, 6.124], [10.916, 5.062, 6.804], [10.826, 9.931, 9.489]]}}, "structure_relaxed_by_dft": {"cubic_cell_side_angstrom": 11.194, "positions_angstrom": {"Li": [[7.046, 7.004, 2.763], [4.095, 9.957, 7.353]], "O": [[4.491, 2.037, 9.158], [2.534, 3.873, 4.377], [3.467, 8.449, 9.877], [10.766, 5.808, 1.067], [10.704, 9.897, 11.084], [0.448, 1.029, 0.882], [4.518, 2.203, 2.399], [8.221, 6.757, 1.387], [6.508, 1.256, 5.944], [7.851, 1.143, 8.268], [1.204, 9.84, 9.144], [5.94, 8.806, 10.823], [5.617, 11.073, 7.976], [6.877, 8.016, 6.198], [2.215, 6.001, 0.58], [3.316, 4.069, 6.925], [4.717, 6.387, 10.789], [6.565, 3.792, 2.034], [5.67, 7.629, 8.559], [7.343, 10.051, 1.441], [2.951, 4.24, 9.461], [1.521, 0.23, 4.014], [0.793, 4.33, 7.798], [5.02, 6.261, 6.525], [10.181, 0.15, 8.996], [4.36, 10.692, 1.857], [4.076, 0.41, 4.335], [8.047, 10.442, 10.145], [2.113, 10.177, 0.314], [4.669, 3.361, 0.113], [2.322, 2.12, 10.725], [0.422, 9.89, 2.268], [8.831, 4.403, 0.166], [0.782, 8.438, 7.126], [9.494, 8.427, 6.087], [7.831, 10.333, 6.624], [6.372, 0.331, 3.265], [3.523, 10.868, 9.265], [2.884, 9.232, 3.31], [2.779, 6.337, 5.085], [10.958, 3.041, 10.4], [4.969, 3.154, 5.151], [8.729, 1.815, 10.588], [8.778, 3.832, 8.902], [5.652, 8.91, 3.135], [6.865, 5.663, 3.973], [2.626, 6.286, 7.795], [9.005, 4.56, 2.706], [2.679, 1.86, 5.937], [7.934, 9.447, 4.127], [10.474, 6.417, 7.525], [0.43, 5.237, 5.373], [5.768, 0.198, 10.681], [1.152, 3.649, 1.324], [2.441, 10.569, 6.286], [1.333, 5.735, 2.972], [6.95, 3.572, 6.924], [9.478, 4.315, 6.545], [4.256, 5.062, 1.934], [7.51, 3.095, 4.349], [3.959, 7.782, 1.551], [10.016, 8.722, 8.721], [0.959, 8.96, 4.759], [7.521, 5.913, 7.683], [3.307, 8.36, 6.447]], "Si": [[0.887, 2.47, 0.235], [1.413, 9.87, 3.509], [2.569, 9.791, 10.002], [8.04, 9.023, 5.711], [6.327, 6.904, 7.237], [4.821, 0.703, 2.913], [9.333, 3.322, 10.335], [10.439, 7.998, 7.334], [6.981, 0.368, 7.169], [4.2, 9.127, 2.399], [2.67, 0.505, 5.118], [1.739, 5.282, 4.431], [6.51, 2.831, 5.557], [1.023, 5.281, 1.451], [3.607, 2.953, 10.184], [5.029, 3.618, 1.675], [3.485, 6.724, 6.476], [8.709, 0.605, 9.531], [3.43, 3.245, 5.564], [8.177, 4.416, 7.532], [3.78, 6.27, 0.94], [4.972, 7.789, 10.011], [0.609, 10.609, 0.835], [7.491, 4.385, 3.31], [4.911, 0.496, 9.34], [2.353, 4.703, 8.052], [6.786, 10.149, 11.116], [9.153, 5.502, 1.35], [6.89, 10.005, 3.005], [1.836, 9.046, 6.121], [10.897, 5.039, 6.794], [10.803, 9.918, 9.469]]}}, "run_times": ["melt and quench on the learned potential PET-MAD-S 1.6 (with VASP's single points, to correct its pressure), 4 runs (99 to 102 atoms): 5,007 to 5,578 s each on 4 vCPUs (AMD EPYC, Intel Xeon).", "r²SCAN+rVV10 relaxation in VASP, 6 runs (99 to 102 atoms): 277 to 746 s each on 16 vCPUs (AMD EPYC, Intel Xeon).", "r²SCAN response to a field in VASP, 4 runs (99 to 102 atoms): 1,047 to 1,710 s each on 16 vCPUs (AMD EPYC, Intel Xeon).", "r²SCAN+rVV10 force constants in VASP, 4 runs (99 to 102 atoms): 393 to 779 s each on 16 vCPUs (AMD EPYC, Intel Xeon).", "r²SCAN+rVV10 elastic constants in VASP, 6 runs (99 to 102 atoms): 708 to 1,124 s each on 16 vCPUs (AMD EPYC, Intel Xeon).", "HSE06 levels in VASP, 4 runs (99 to 102 atoms): 110 to 184 s each on 16 vCPUs (AMD EPYC, Intel Xeon).", "r²SCAN optical spectrum in VASP, 4 runs (99 to 102 atoms): 369 to 601 s each on 16 vCPUs (AMD EPYC, Intel Xeon).", "melt and quench on the learned potential PET-MAD-S 1.6, 2 runs (99 atoms): 3,436 to 9,451 s each on 4 vCPUs (AMD EPYC, Intel Xeon).", "r²SCAN response to a field in VASP (again, by damped steps, as the Born charges had missed their sum rule), 3 runs (99 to 102 atoms): 1,494 to 2,213 s each on 16 vCPUs (AMD EPYC, Intel Xeon)."]}